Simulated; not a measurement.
{"formula": "BeTe", "space_group": "F-43m", "property": "point defect", "of": {"defect": "Li on Be's site"}, "method": {"name": "r²SCAN supercell at one k-point, searched from several starting structures in PBEsol, corrected for its size, and set against HSE06's band edges", "program": "VASP 6.6.1, with our DFT code for the band edges and the permittivity, and pydefect 0.10.1 for the correction", "known_error": "Twenty-four acceptors' levels were 0.26 eV from measured ones on average, and mostly too deep; formation energies were 0.5 eV off for Schottky and Frenkel pairs, nearly all in halides, and a like calculation of neutral oxygen vacancies was 0.8 eV off."}, "notes": ["Charges from +1 to −1 were calculated, in a supercell of 54 atoms whose images lie 12.0 Å apart. There, at one mean-value k-point, away from Γ, VASP relaxed six defect structures with PBEsol, and then, with r²SCAN, the best at each charge that the defect held. A relaxation stops, often at its first step in the second functional, once it is predicted to gain under 4 meV more in the first or 8 meV in the second, and that gain is counted. One that runs out of steps may have up to 50 meV left. The size correction (after Kumagai and Oba) uses a static permittivity of 8.2.", "The remaining notes are on the crystal's structure and ground state.", "The gap in r²SCAN is typically 20 to 30% too narrow, by our tests.", "With spin–orbit coupling a gap in r²SCAN is usually too narrow, so it needn't be nearer the real one than the gap without."], "caution": "Some of these results are doubtful; see the notes after them.", "values": {"host_band_gap_eV": 2.7, "stable_charges": [0, -1], "transition_levels": [{"charges": "0/-1", "above_valence_band_eV": 0.13, "below_conduction_band_eV": 2.57, "kind": "shallow acceptor"}], "formation_energy_with_fermi_level_at_valence_band_top_eV": {"0": 1.36, "-1": 1.49}, "formation_energy_with_fermi_level_in_mid_gap_eV": 0.14, "growth_for_these_energies": {"favours_the_defect": "most", "chemical_potentials_from_elements_at_0_K_eV": {"Li": -1.79, "Be": -0.93}, "in_equilibrium_with": ["elemental Te", "solid Li₂Te from the Materials Project"]}}, "structure": {"cell": {"a": 5.658}, "sites": [["Be", "4a", 0, 0, 0], ["Te", "4c", 0.25, 0.25, 0.25]], "relaxed_in": "r²SCAN", "starting_structure": "a calculated one from the Materials Project"}, "ground_state": {"method": "r²SCAN", "program": "our DFT code", "energy_above_hull_meV_per_atom": 0, "magnetic_order": "none"}, "notes_on_the_results": {"notes": ["Aligned by the mean electrostatic potential, HSE06's valence-band top lies 0.29 eV below r²SCAN's, and its conduction-band bottom 0.04 eV above r²SCAN's, whose gap is 2.37 eV with the supercell's settings. These values leave out spin–orbit coupling, which narrows the ground state's gap by 0.29 eV. Unless it is said below, a deep level stays put while those edges move, so its depth changes by that edge's shift.", "The level (0/−1) is shallow: no deeper state of its hole was found by a search that began in PBEsol, and a hydrogen-like model with a calculated band mass of 0.64 free-electron masses binds it by roughly 0.13 eV.", "At a charge of −1, it has 4 Te at 2.55 Å, where Be had 4 Te at 2.45 Å.", "With the Fermi level less than 1.21 eV below the conduction-band bottom its energy is below zero, so it would form until it had pushed the Fermi level back.", "Only the nearest neighbours are listed, so longer bonds may be left out. HSE06 often makes so wide a gap too narrow, by a few tenths of an eV or, in the widest, by over 2 eV, so levels may lie further from one edge or both than is given, and one just inside the true gap may be missed. The edges' error also passes into the formation energies of charged states, and of those with a shallow or localised carrier."]}, "run_times": {"this_property": ["Our DFT code, r²SCAN single point (2 atoms, 6×6×6 k-mesh): 3 s on 4 vCPUs (Intel Xeon).", "Our DFT code, HSE06 single point (2 atoms, 6×6×6 k-mesh): 4 s on 16 vCPUs (Intel Xeon).", "Our DFT code, r²SCAN single point with band energies (2 atoms, 7×7×7 k-mesh, bands at 4 k-points): 6 s on 4 vCPUs (Intel Xeon).", "Our DFT code, r²SCAN DFPT Γ-point phonons, permittivity and Born charges with their ground state (2 atoms, 6×6×6 k-mesh, 6×6×6 k-mesh for the density and further k-points of its own for the field's response): 9 s on 4 vCPUs (Intel Xeon).", "pydefect, finite-size charge corrections, 5 runs: 2 s each on 4 vCPUs (AMD EPYC), summing to 10 s.", "Its runs, timed or not, include those on the perfect crystal, and any on an element, but not those behind its hull of competing phases."]}}